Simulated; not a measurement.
{"formula": "Fe3IrP8", "space_group": "P2/m", "property": "magnetocrystalline anisotropy and orbital moments", "method": {"name": "r²SCAN with spin–orbit coupling, in the projected form, by second variation, summed by tetrahedra", "program": "dft", "known_error": "On 20 ferromagnetic metals in our tests, given their measured structures and orders, it had the measured easy direction for 16 and the anisotropy constant within a factor of two for 10, but another order can reverse its sign. r²SCAN has no unique form for spins that can tilt. On 60 random magnets with small cells, in the DFT code but with smearing, older PAW data and coarser k-meshes, the spin–orbit part in its multicollinear form, which we trust less, differed from the projected form's by a median of 21%, and had the other sign for 6. In the projected form, second variation came within 10% of self-consistent runs for 56 of the 58 of those that had both."}, "notes": ["With so heavy an element, second variation can be a third off a self-consistent result.", "The anisotropy is for 0 K, and includes the dipolar energy. We haven't tested the orbital moments against measurements.", "An element's sites are numbered as they come in the structure.", "The remaining notes are on the crystal's structure and ground state.", "r²SCAN puts the magnetic metals Cr, Fe and Co too low in energy beside many of their compounds, so one that has been made can seem unstable, most of all where that element is among its competing phases.", "r²SCAN can give a metal moments that are too large, or that the real one lacks, and can choose the wrong order."], "caution": "The crystal's structure or ground state is in some doubt; see the notes after the results.", "structure": {"cell": {"a": 4.956, "b": 2.823, "c": 11.377, "beta": 89.99}, "sites": [["Fe", "1a", 0, 0, 0], ["Fe", "2n", 0.4972, 0.5, 0.7525], ["Ir", "1c", 0, 0, 0.5], ["P", "2m", 0.174, 0, 0.6955], ["P", "2m", 0.1777, 0, 0.1818], ["P", "2n", 0.3264, 0.5, 0.936], ["P", "2n", 0.3487, 0.5, 0.4279]], "relaxed_in": "r²SCAN", "starting_structure": "a calculated one, made by putting other elements into a structure from the Materials Project or the Crystallography Open Database and relaxing it with the learned potential PET-OMat"}, "values": {"anisotropy_constant_MJ_per_m3": 0.013, "anisotropy_energy_meV_per_magnetic_atom": 0.0066, "easy_axis": "[1 0 −1]", "hard_axis": "b", "direction_is_clear_of_the_k_point_error": true, "spin_magnetisation_T": 0.07, "orbital_moments_μB": {"spins along [1 0 −1]": {"Fe2": 0.006}, "spins along [1 0 0.19]": {"Fe2": 0.018}}}, "ground_state": {"method": "r²SCAN", "program": "dft", "energy_above_hull_meV_per_atom": 62, "magnetic_order": "ferromagnetic", "kind_of_order_is_decided_in_this_method": false}, "notes_on_the_results": {"notes": ["Spin–orbit coupling is added to the collinear state by second variation. In r²SCAN the spin moments within atomic spheres are Fe1 −0.03, Fe2 0.60 μB.", "The easiest direction is [1 0 −1]. Spins along [1 0 0.19] cost 0.0066 meV per magnetic atom more, and along b, the hardest, 0.0256. The barrier between the first two is K = 0.0133 MJ/m³, to within about 0.0037 from the k-points and how they are summed.", "In meV per magnetic atom, the energy along [1 0 0.19] less that along [1 0 −1] is made of +0.0093 from spin–orbit coupling in second variation with smearing, −0.0028 from removing the smearing and +0.0000 from the dipolar fields between the atoms (without a sample's shape). Half the change in each element's spin–orbit energy is Fe +0.0031, Ir +0.0059, P −0.0001. That splits what two elements cause together equally between them, and would add up to the first part if second order were exact.", "Orbital moments are means over a site's atoms, projected on orthogonalised (Löwdin) atomic orbitals, in second variation, and positive where parallel to the atom's spin.", "The anisotropy field 2|K|/M would be 0.48 T and the hardness 1.86, but no field, magnetic hardness or energy product is given as a value where μ₀M is under 0.2 T.", "The dipolar part is summed over the spin density of the run without spin–orbit coupling. It leaves out each atom's field on itself, taking an atom to be all the points that lie nearest to it. With touching spheres as the atoms, it would be +0.0001 meV per magnetic atom, in place of +0.0000.", "In its projected form, r²SCAN sees the spin density only along the direction that is being tested, so a tilt of the spins away from that direction has no exchange field.", "The finest k-mesh has 1,920 points. The directions' energies are summed on it by tetrahedra, which have no smearing but converge more slowly with the k-mesh. The density, the spin and orbital moments and the elements' shares have a Gaussian smearing of 0.1 eV. The PAW data and the cutoff, of 627 eV, are the defaults of the DFT code.", "The remaining notes are on the crystal's structure and ground state.", "The magnetic order is undecided, since the lowest states are too close to rank with confidence."]}, "run_times": {"this_property": ["r²SCAN single point (12 atoms, 240 k-points, spin-polarised): 61 s on 8 vCPUs (Intel Xeon).", "NumPy and SciPy, dipolar sum over the spin density: 11 s on 8 vCPUs (Intel Xeon).", "r²SCAN single point with force-theorem magnetic anisotropy, continued from the converged state (12 atoms, 240 k-points, 1,920-point k-mesh for the non-self-consistent bands, spin-polarised): 7.7 min on 8 vCPUs (Intel Xeon).", "Together these used 71 vCPU-minutes."]}}